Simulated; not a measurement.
{"formula": "CuNiF5", "space_group": "P-1", "property": "phonon spectrum", "method": {"name": "harmonic phonons by finite displacements in r²SCAN+U", "program": "Our DFT code for the forces and phonopy 4.13 for the interpolation, with our own scripts for the force constants and sums", "known_error": "In our tests of r²SCAN, 11 of 136 crystals with a measured structure had an imaginary mode, and in 7 crystals whose lowest mode was at 20i to 73i cm⁻¹, VASP's lay within 9 cm⁻¹ of it."}, "notes": ["The force constants are from frozen waves at 8 distinct wavevectors, on a superlattice that is at least 7 Å across. The softest waves were calculated again with more k-points.", "The zone's boundary is listed only where a wave doubles the cell.", "The dispersion's lines are in the reciprocal axes of the conventional cell, and run from Γ up to the wave that doubles the primitive cell. A point with * is interpolated, which is least sure for the lowest branches, and can make a real mode imaginary. On a superlattice under 10 Å across, a low mode with * can be off by half or more, as one was in our test of HfVGe. Without the LO–TO splitting, its longitudinal modes may be too low at ζ = 0, and any interpolated point is less sure.", "A negative frequency is an imaginary one.", "Wavevectors q are in the reciprocal axes of the conventional cell.", "The remaining notes are on the crystal's structure and ground state.", "In our tests on five chlorides and bromides, the gap in r²SCAN with a U was up to 1.5 eV too narrow. We have tested no fluoride, whose gap may be several eV too narrow.", "r²SCAN+U can choose the wrong magnetic order, or give one to a crystal that really has none."], "caution": "Some of these results are doubtful; see the notes after them.", "values": {"has_imaginary_modes": true, "most_imaginary_frequency_cm-1": -47, "most_imaginary_at": "q = (1/2, 0, 1/2)", "highest_frequency_cm-1": 671, "optical_frequencies_at_gamma_cm-1": [129, 135, 152, 157, 178, 203, 223, 253, 257, 260, 329, 342, 369, 470, 493, 592, 603, 657], "frequencies_at_zone_boundary_cm-1": {"q = (1/2, 0, 1/2)": [-47, 96, 99, 123, 124, 166, 170, 172, 234, 246, 263, 284, 324, 331, 355, 363, 474, 490, 530, 606, 661], "q = (1/2, 1/2, 1/2)": [-44, 81, 90, 124, 135, 159, 163, 189, 208, 218, 257, 282, 308, 349, 363, 393, 404, 497, 521, 604, 660], "q = (1/2, 1/2, 0)": [-16, 63, 98, 126, 135, 137, 166, 174, 233, 234, 283, 293, 303, 330, 362, 368, 480, 493, 529, 605, 661], "q = (1/2, 0, 0)": [53, 68, 68, 84, 95, 168, 189, 190, 213, 227, 257, 276, 327, 337, 359, 400, 468, 492, 529, 604, 658], "q = (0, 0, 1/2)": [54, 86, 88, 128, 131, 148, 152, 191, 211, 231, 238, 250, 284, 320, 329, 351, 481, 534, 595, 600, 661], "q = (0, 1/2, 0)": [77, 84, 102, 105, 132, 147, 155, 189, 197, 220, 235, 255, 300, 315, 342, 348, 483, 535, 595, 603, 653], "q = (0, 1/2, 1/2)": [84, 89, 95, 101, 115, 150, 176, 178, 193, 219, 219, 256, 280, 311, 356, 374, 453, 500, 592, 607, 666]}, "dispersion_cm-1": {"(ζ, 0, 0)": {"ζ = 0": [0, 0, 0, 129, 135, 152, 157, 178, 203, 223, 253, 257, 260, 329, 342, 369, 470, 493, 592, 603, 657], "ζ = 1/8*": [23, 31, 59, 124, 128, 152, 173, 185, 202, 221, 245, 257, 270, 328, 343, 373, 470, 493, 586, 603, 657], "ζ = 1/4*": [42, 57, 84, 102, 110, 160, 181, 197, 209, 232, 248, 263, 281, 328, 345, 383, 472, 494, 567, 603, 658], "ζ = 3/8*": [54, 74, 78, 83, 94, 166, 186, 193, 211, 229, 256, 274, 319, 328, 349, 394, 470, 494, 542, 604, 658], "ζ = 1/2": [53, 68, 68, 84, 95, 168, 189, 190, 213, 227, 257, 276, 327, 337, 359, 400, 468, 492, 529, 604, 658]}, "(0, ζ, 0)": {"ζ = 0": [0, 0, 0, 129, 135, 152, 157, 178, 203, 223, 253, 257, 260, 329, 342, 369, 470, 493, 592, 603, 657], "ζ = 1/8*": [21, 32, 38, 129, 132, 149, 162, 177, 205, 218, 250, 257, 269, 325, 342, 367, 472, 499, 592, 603, 656], "ζ = 1/4*": [42, 61, 72, 122, 126, 149, 172, 174, 206, 211, 246, 256, 285, 316, 343, 360, 477, 514, 594, 604, 655], "ζ = 3/8*": [62, 83, 95, 112, 124, 149, 164, 184, 198, 215, 240, 256, 299, 311, 344, 352, 481, 529, 595, 603, 654], "ζ = 1/2": [77, 84, 102, 105, 132, 147, 155, 189, 197, 220, 235, 255, 300, 315, 342, 348, 483, 535, 595, 603, 653]}, "(0, 0, ζ)": {"ζ = 0": [0, 0, 0, 129, 135, 152, 157, 178, 203, 223, 253, 257, 260, 329, 342, 369, 470, 493, 592, 603, 657], "ζ = 1/8*": [16, 33, 45, 126, 134, 141, 167, 179, 205, 223, 244, 259, 269, 326, 340, 366, 472, 499, 592, 603, 657], "ζ = 1/4*": [31, 61, 82, 115, 130, 141, 166, 185, 209, 224, 238, 256, 282, 321, 335, 360, 475, 514, 593, 603, 659], "ζ = 3/8*": [46, 79, 96, 113, 133, 145, 158, 190, 211, 229, 237, 252, 286, 320, 330, 354, 479, 528, 594, 601, 660], "ζ = 1/2": [54, 86, 88, 128, 131, 148, 152, 191, 211, 231, 238, 250, 284, 320, 329, 351, 481, 534, 595, 600, 661]}}, "density_of_states": {"bin_width_cm-1": 40, "percent_of_modes": [1, 6, 10, 9, 11, 9, 10, 5, 9, 4, 0, 4, 5, 3, 2, 5, 5], "percent_imaginary": 0.8}, "mean_frequency_cm-1": null, "zero_point_energy_meV_per_atom": null, "vibrational_entropy_J_per_K_mol_atoms": null, "isochoric_heat_capacity_J_per_K_mol_atoms": null}, "structure": {"cell": {"a": 3.788, "b": 4.769, "c": 5.129, "alpha": 92.65, "beta": 102.57, "gamma": 107.26}, "sites": [["Cu", "1a", 0, 0, 0], ["Ni", "1g", 0, 0.5, 0.5], ["F", "1h", 0.5, 0.5, 0.5], ["F", "2i", 0.0967, 0.8545, 0.308], ["F", "2i", 0.2081, 0.7606, 0.853]], "relaxed_in": "r²SCAN+U (U = 2.4 eV on Ni)", "starting_structure": "a calculated one, made by putting other elements into a structure from the Materials Project or the Crystallography Open Database and relaxing it with the learned potential PET-OMat"}, "ground_state": {"method": "r²SCAN+U", "program": "our DFT code", "energy_above_hull_meV_per_atom": 102, "magnetic_order": "antiferromagnetic", "kind_of_order_is_decided_in_this_method": false}, "notes_on_the_results": {"notes": ["With so small a gap the electrons are smeared by 0.15 eV, as a metal's are, which can put some of them across it.", "The band gap in r²SCAN+U is too small for Born charges, so the LO–TO splitting is left out near Γ, and the top of each band of modes may be too low. So may the highest frequency, and any gap between the bands may be too wide or not be real.", "There are imaginary modes at 3 of the 8 wavevectors that were calculated. The lowest calculated mode is 47i cm⁻¹ at q = (1/2, 0, 1/2). It has 77% of its kinetic energy on F and 23% on Cu. F moves furthest. So the crystal would distort at 0 K, unless zero-point motion prevents it. Heat can make such a structure stable, which harmonic phonons can't show.", "The sums over the modes don't count as values, since they need every mode to be real. With every imaginary mode, which is 0.8% of all, taken as a real one of the same size, the sums over the zone give a mean frequency of 288 cm⁻¹, a zero-point energy of 53.6 meV per atom, and at 298 K an entropy of 24.8 and a heat capacity of 20.6 J/(K·mol of atoms). The lowest gap in the spectrum runs from 483 to 490 cm⁻¹.", "The forces are those of its calculated antiferromagnetic order at 0 K.", "The remaining notes are on the crystal's structure and ground state.", "The magnetic order is undecided, since the lowest states are too close to rank with confidence."]}, "run_times": {"this_property": ["Our DFT code, r²SCAN+U single point, 155 runs (spin-polarised): from 40 s (14 atoms, 640 k-points) to 7.6 min (28 atoms, 630 k-points) on 16 vCPUs (AMD EPYC), summing to 5.6 h.", "phonopy, phonon spectrum and thermal properties from given force constants (7 atoms): 2 s on 4 vCPUs (Intel Xeon).", "phonopy, phonon density of states from given force constants (7 atoms): 1 s on 4 vCPUs (Intel Xeon).", "phonopy, phonon dispersion from given force constants (7 atoms): 1 s on 4 vCPUs (Intel Xeon).", "Together these used 90 vCPU-hours."]}}